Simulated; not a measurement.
{"formula": "Tl3Ni2F7", "space_group": "Cmmm", "property": "magnetic ground state among collinear orders", "method": {"name": "r²SCAN+U+rVV10 (U = 2.4 eV on Ni)", "program": "dft", "known_error": "On oxides and halides with a U in our tests, it told rightly whether a magnet has a net moment or is an antiferromagnet in 158 of 184, missed measured ordered moments by 0.3 μB on average, and gave an order to 10 of 11 that really have none. Its competing phases and elements may have used any of our builds. Put on one zero, their energies agreed within 0.13 meV per atom in nine of ten, but about one magnetic run in fifty ended in another state."}, "notes": ["The moments are spins alone, and a site's is that within a sphere whose radius is about 0.4 of its atom's shortest bond.", "A label such as F4 counts that element's sites, in the structure's order.", "The values with spin–orbit coupling rest on a further run, with no atom moved and the spins started along c. All the others leave it out.", "In our tests on five chlorides and bromides, the gap in r²SCAN with a U was up to 1.5 eV too narrow. We have tested no fluoride, whose gap may be several eV too narrow.", "With spin–orbit coupling a gap in r²SCAN+U+rVV10 is usually too narrow, so it needn't be nearer the real one than the gap without."], "caution": "Some of these results are doubtful; see the notes after them.", "structure": {"cell": {"a": 4.054, "b": 21.994, "c": 4.011}, "sites": [["Tl", "2a", 0, 0, 0], ["Tl", "4i", 0, 0.1863, 0], ["Ni", "4j", 0, 0.4068, 0.5], ["F", "2c", 0.5, 0, 0.5], ["F", "4i", 0, 0.4059, 0], ["F", "4j", 0, 0.0942, 0.5], ["F", "4j", 0, 0.3175, 0.5]], "relaxed_in": "r²SCAN+U+rVV10 (U = 2.4 eV on Ni)", "starting_structure": "a calculated one from the Alexandria database"}, "values": {"magnetic_order": "antiferromagnetic", "kind_of_order_is_decided_in_this_method": true, "net_moment_μB_per_formula_unit": 0.0, "site_moments_μB": {"Ni": [1.73, -1.73], "F4": [0.04, -0.04]}, "with_spin_orbit": {"sizes_of_spin_moments_μB": {"Ni": 1.72}}, "without_it_on_the_same_k_points": {"sizes_of_spin_moments_μB": {"Ni": 1.73}}, "list_of_orders": [{"order": "the ground state's order (spins opposed in all of the Ni–Ni pairs at 4.02 Å, all at 4.06 Å, all at 4.11 Å and half at 7.17 Å)", "energy_meV_per_magnetic_atom": -54}, {"order": "spins opposed in all of the Ni–Ni pairs at 4.02 Å, all at 4.06 Å, none at 4.11 Å and half at 7.17 Å", "energy_meV_per_magnetic_atom": -47}, {"order": "spins opposed in all of the Ni–Ni pairs at 4.02 Å, none at 4.06 Å, all at 4.11 Å and all at 7.17 Å", "energy_meV_per_magnetic_atom": -33}, {"order": "spins opposed in all of the Ni–Ni pairs at 4.02 Å, none at 4.06 Å, all at 4.11 Å and none at 7.17 Å", "energy_meV_per_magnetic_atom": -33}, {"order": "parallel spins", "energy_meV_per_magnetic_atom": 0}]}, "ground_state": {"method": "r²SCAN+U+rVV10", "program": "dft", "energy_above_hull_meV_per_atom": 7}, "notes_on_the_results": {"notes": ["By their coarse meshes of k-points, the list's energies can be several meV off.", "Spins are opposed in all of the Ni–Ni pairs at 4.01 Å and in all at 4.05 Å. The pairs that F bridges at over 140° are Ni–F–Ni at 4.01 to 4.10 Å (179 to 180°), all opposed.", "This is the lowest state found from 13 collinear starts. The list's distances and energies, per Ni, are from rougher runs with fewer k-points, on the structure relaxed from parallel spins. With the two compared states relaxed and with the full k-points, this state lies 55 meV per Ni below parallel spins. The list leaves out further states, from −32 up."]}}